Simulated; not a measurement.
{"formula": "K2CuSbCl6", "space_group": "P1", "property": "spin–orbit splittings at the band edges", "method": {"name": "r²SCAN with spin–orbit coupling", "program": "dft", "known_error": "In our tests on 11 semiconductors with no atom heavier than tellurium, r²SCAN's split-off energies were typically 5% under the measured ones (in Carrier and Wei, arXiv:cond-mat/0403409), while its gaps are usually too narrow, and its spin splittings have had only one test against measurement (Sakano et al., arXiv:1205.3005)."}, "notes": ["The bands, and so the gap, were made self-consistent with spin–orbit coupling, with no atom moved.", "Coordinates of k are in the reciprocal axes of the conventional cell.", "The remaining notes are on the crystal's structure and ground state.", "r²SCAN binds monovalent Cu in halides too weakly against divalent Cu and the metal, by 0.3 to 0.5 eV for each Cu atom in our tests against measurement. So it makes the real CuCl, CuBr and CuI unstable, and halides with less Cu too stable.", "r²SCAN+rVV10 puts Cu's and Ag's filled d levels too high, so such a compound's gap is typically 1 to 2 eV too narrow, and can close.", "With spin–orbit coupling a gap in r²SCAN+rVV10 is usually too narrow, so it needn't be nearer the real one than the gap without."], "structure": {"cell": {"a": 6.57, "b": 7.446, "c": 7.366, "alpha": 120.31, "beta": 100.22, "gamma": 105.48}, "sites": [["K", "1a", 0, 0, 0], ["K", "1a", 0.3607, 0.8225, 0.4607], ["Cu", "1a", 0.771, 0.5773, 0.2369], ["Sb", "1a", 0.1763, 0.4071, 0.7127], ["Cl", "1a", 0.4073, 0.2629, 0.4821], ["Cl", "1a", 0.3941, 0.3792, 0.0359], ["Cl", "1a", 0.4488, 0.8164, 0.9053], ["Cl", "1a", 0.8754, 0.9438, 0.5415], ["Cl", "1a", 0.9397, 0.4133, 0.3776], ["Cl", "1a", 0.9535, 0.5895, 1.0029]], "relaxed_in": "r²SCAN+rVV10", "starting_structure": "a calculated one from the Alexandria database"}, "values": {"r²SCAN_gap_without_the_coupling_eV": 2.05, "r²SCAN_gap_with_the_coupling_eV": 1.92, "valence_top_at": "near k = (0.04, 0.33, −0.58)", "conduction_bottom_at": "near k = (0.46, −0.54, 0.04)", "valence_spin_splitting_meV": 40, "conduction_spin_splitting_meV": 22, "conduction_spin_splitting_coefficient_α_eV_Å": 0.25}, "ground_state": {"method": "r²SCAN+rVV10", "program": "dft", "energy_above_hull_meV_per_atom": 38, "magnetic_order": "none"}, "notes_on_the_results": {"notes": ["Without the coupling, neither edge is a threefold level that lies clear of the other bands, so no split-off energy is given.", "Spins at the valence edge: the band's two branches lie 40 meV apart, with their spins roughly along [3 1 1]. The edge is a valley away from the k-points at which time reversal makes them meet, so it has no linear coefficient. Of such points the band comes nearest to the edge at the zone-boundary point k = (0, 0.5, −0.5), 37 meV lower, near which its branches part by 2αk, with α of 0.17 eV Å roughly along [2 3 2], 0.12 along [3 0 −1], and 0.08 at right angles to both.", "Spins at the conduction edge: the band's two branches lie 22 meV apart. The edge lies 0.062 Å⁻¹ from the zone-boundary point k = (0.5, −0.5, 0), where time reversal makes them meet, and 3.6 meV lower than the band there. Near that point they part by 2αk, with a linear coefficient α of 0.25 eV Å roughly along [0 2 −3], 0.11 roughly along [2 1 1], and next to nothing at right angles to both. The edge's offset is partly in a direction with less splitting, and parts the levels only as 0.043 Å⁻¹ would at the largest α. The spins mix Rashba's pattern with Dresselhaus's. Their component along any one axis makes up at most 83% of their squared length, with each direction of k weighted by its splitting squared. Rashba's pattern makes up 34% of the spins' squared length, with the same weights."]}, "run_times": {"this_property": ["r²SCAN single point (10 atoms, 36 k-points): 20 s on 4 vCPUs (Intel Xeon).", "r²SCAN single point (10 atoms, 150 k-points): 31 s on 16 vCPUs (Intel Xeon).", "r²SCAN single point with band energies, 2 runs (10 atoms, 36 k-points): 12 s (bands at 74 k-points) and 15 s (bands at 143 k-points) on 16 vCPUs (Intel Xeon).", "r²SCAN single point with band energies, 2 runs (10 atoms, 36 k-points): 20 s (bands at 15 k-points) and 32 s (bands at 45 k-points) on 4 vCPUs (Intel Xeon).", "r²SCAN+SOC single point with band energies (10 atoms, 36 k-points, with a search for the band edges over many further k-points): 77 s on 16 vCPUs (Intel Xeon).", "Together these used 41 vCPU-minutes."]}}